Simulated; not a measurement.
{"formula": "TlSb(SO4)2", "space_group": "P-3", "property": "spin–orbit splittings at the band edges", "method": {"name": "r²SCAN with spin–orbit coupling", "program": "dft", "known_error": "In our tests on 11 semiconductors with no atom heavier than tellurium, r²SCAN's split-off energies were typically 5% under the measured ones (in Carrier and Wei, arXiv:cond-mat/0403409), while its gaps are usually too narrow, and its spin splittings have had only one test against measurement (Sakano et al., arXiv:1205.3005)."}, "notes": ["The bands, and so the gap, were made self-consistent with spin–orbit coupling, with no atom moved.", "The crystal has an inversion, which with time reversal keeps every level twofold, so no band's spins are split.", "Coordinates of k are in the reciprocal axes of the conventional cell.", "The remaining notes are on the crystal's structure and ground state.", "The gap in r²SCAN is typically 20 to 30% too narrow, by our tests.", "With spin–orbit coupling a gap in r²SCAN is usually too narrow, so it needn't be nearer the real one than the gap without."], "caution": "The crystal's structure or ground state is in some doubt; see the notes after the results.", "structure": {"cell": {"a": 5.033, "c": 8.59}, "sites": [["Tl", "1a", 0, 0, 0], ["Sb", "1b", 0, 0, 0.5], ["S", "2d", "1/3", "2/3", 0.2735], ["O", "2d", "1/3", "2/3", 0.1043], ["O", "6g", 0.0611, 0.3822, 0.334]], "relaxed_in": "r²SCAN", "starting_structure": "a calculated one, made by putting other elements into a structure from the Materials Project or the Crystallography Open Database and relaxing it with the learned potential PET-OMat"}, "values": {"r²SCAN_gap_without_the_coupling_eV": 4.42, "r²SCAN_gap_with_the_coupling_eV": 4.11, "valence_top_at": "near k = (0.29, −0.17, 0.25)", "conduction_bottom_at": "Γ", "valence_spin_splitting_meV": 0, "valence_spin_splitting_coefficient_α_eV_Å": 0, "conduction_spin_splitting_meV": 0, "conduction_spin_splitting_coefficient_α_eV_Å": 0}, "ground_state": {"method": "r²SCAN", "program": "dft", "energy_above_hull_meV_per_atom": 34, "magnetic_order": "none"}, "notes_on_the_results": {"notes": ["Without the coupling, neither edge is a threefold level that lies clear of the other bands, so no split-off energy is given.", "The remaining notes are on the crystal's structure and ground state.", "The crystal lies 34 meV per atom above another structure of this formula, one built by analogy with a form of TlBiS₂O₈, in space group C2/c."]}, "run_times": {"this_property": ["r²SCAN+SOC single point with band energies (12 atoms, 75 k-points, with a search for the band edges over many further k-points): 6 s on 16 vCPUs (AMD EPYC)."]}}